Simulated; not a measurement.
{"formula": "CsPbErCl6", "space_group": "P312", "property": "effective masses", "method": {"name": "r²SCAN+rVV10 without spin–orbit coupling or phonons, as the bare bands' conductivity masses, averaged over each edge's carriers at 300 K", "program": "Our DFT code and BoltzTraP2 26.3.1"}, "notes": ["A carrier's mass is the harmonic mean over directions.", "The distance to the next band is the least at one k-point, among the states within 0.1 eV of the edge.", "A density-of-states mass gives the effective density of states at 300 K, and can lie under the conductivity mass where a band isn't parabolic.", "Spin–orbit coupling on its heavy atoms can change the masses markedly.", "Real 4f levels, which are left out, can lie within the gap, and then take the place of a band edge.", "Coordinates of k are in the reciprocal axes of the conventional cell.", "The remaining notes are on the crystal's structure and ground state.", "Er is calculated as trivalent, with its 4f electrons held in the core, so their moment and levels are left out. Its PAW file is pslibrary's, regenerated with an added f projector that was set by agreement with VASP.", "The gap in r²SCAN+rVV10 is usually too narrow, but the 4f levels that are left out, above all Pr's and Tb's, can really lie inside a wide gap, and make the real one narrower still.", "With spin–orbit coupling a gap in r²SCAN+rVV10 is usually too narrow, so it needn't be nearer the real one than the gap without.", "The ground state's values with spin–orbit coupling are our DFT code's without it, plus the changes that VASP finds in r²SCAN, since our DFT code can't add it with our PAW files that hold 4f electrons in the core."], "caution": "Some of these results are doubtful; see the notes after them.", "structure": {"cell": {"a": 7.27, "c": 7.145}, "sites": [["Cs", "1a", 0, 0, 0], ["Pb", "1d", "1/3", "2/3", 0.5], ["Er", "1f", "2/3", "1/3", 0.5], ["Cl", "6l", 0.392, 0.0277, 0.7144]], "relaxed_in": "r²SCAN+rVV10", "starting_structure": "a calculated one from the Alexandria database"}, "values": {"electron_mass_mₑ": 2.7, "electron_masses_by_direction_mₑ": {"in the ab plane": 2.5, "along c": 3.1}, "electron_density_of_states_mass_mₑ": 2.4, "effective_density_of_conduction_states_at_300_K_per_cm3": 9.4e+19, "conduction_bottom_at": "A", "distance_to_the_next_conduction_band_eV": 0.29, "hole_mass_mₑ": 9.4, "hole_masses_by_direction_mₑ": {"in the ab plane": 7.2, "along c": 24}, "hole_density_of_states_mass_mₑ": 8.9, "effective_density_of_valence_states_at_300_K_per_cm3": 6.6e+20, "valence_top_at": "near k = (0.33, 0.33, 0.36)", "distance_to_the_next_valence_band_eV": 0.74}, "ground_state": {"method": "r²SCAN+rVV10", "program": "our DFT code", "energy_above_hull_meV_per_atom": 58, "magnetic_order_without_4f_moments": "none"}, "notes_on_the_results": {"notes": ["The remaining notes are on the crystal's structure and ground state.", "The ground state's band edges weren't searched for again with spin–orbit coupling, so its gap with that may be too wide."], "on_the_method": {"known_error": "We have no test on bands as narrow as its holes', whose masses depend strongly on the functional, and whose real carriers often hop as small polarons."}}, "run_times": {"this_property": ["Our DFT code, r²SCAN+rVV10 single point with band energies (9 atoms, 4×4×4 k-mesh, bands at 33 k-points): 19 s on 4 vCPUs (Intel Xeon).", "Our DFT code, r²SCAN+rVV10 single point with band energies, 3 runs (9 atoms, 4×4×4 k-mesh): from 18 s (bands at 138 k-points) to 27 s (bands at 320 k-points) on 16 vCPUs (Intel Xeon), summing to 69 s.", "BoltzTraP2, band interpolation and Boltzmann transport (9 atoms, 4 bands, 131 irreducible k-points): 2 s on 4 vCPUs (AMD EPYC).", "Together these used 20 vCPU-minutes."]}}